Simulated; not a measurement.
{"formula": "Na3Sn2ClF6", "space_group": "R-3c", "property": "point defect", "of": {"defect": "Na vacancy", "site": ["Na", "12c", 0, 0, 0.1844]}, "method": {"name": "r²SCAN supercell at one k-point, searched from several starting structures in PBEsol, corrected for its size, and set against HSE06's band edges", "program": "VASP 6.6.1, with our DFT code for the band edges and the permittivity, and pydefect 0.10.1 for the correction", "known_error": "This sort of defect wasn't checked systematically, but donors' levels deeper than 0.1 eV were 0.4 eV from measured ones on average, and anion vacancies' 0.6 eV, and localised holes were up to 0.8 eV too deep; formation energies were 0.5 eV off for Schottky and Frenkel pairs, nearly all in halides, and a like calculation of neutral oxygen vacancies was 0.8 eV off."}, "notes": ["Charges from +1 to −1 were calculated, in a supercell of 72 atoms whose images lie 9.9 Å apart. There, at one mean-value k-point, away from Γ, VASP relaxed nine defect structures with PBEsol, and then, with r²SCAN, the best at each charge that the defect held. A relaxation stops, often at its first step in the second functional, once it is predicted to gain under 4 meV more in the first or 8 meV in the second, and that gain is counted. One that runs out of steps may have up to 50 meV left. The size correction (after Kumagai and Oba) uses a static permittivity of 6.1 to 13.3 by axis. Of two sites it is on the one that is lowest at a charge of −1, by 0.20 eV in PBEsol. Its other charges were started only there, and on another site its levels may differ.", "The remaining notes are on the crystal's structure and ground state.", "The gap of a halide in r²SCAN is typically 25 to 35% too narrow, by our tests."], "caution": "Some of these results are doubtful; see the notes after them.", "values": {"host_band_gap_eV": 4.23, "stable_charges": [1, 0, -1], "transition_levels": [{"charges": "+1/0", "above_valence_band_eV": null, "below_conduction_band_eV": null}, {"charges": "0/-1", "above_valence_band_eV": 1.66, "below_conduction_band_eV": 2.57, "kind": "hole localised at the defect"}], "formation_energy_with_fermi_level_at_valence_band_top_eV": {"+1": -0.22, "0": 1.17, "-1": 2.83}, "formation_energy_with_fermi_level_in_mid_gap_eV": 0.72, "growth_for_these_energies": {"favours_the_defect": "most", "chemical_potentials_from_elements_at_0_K_eV": {"Na": -2.46}, "in_equilibrium_with": ["solid NaCl from the Materials Project", "solid NaSn₂F₅ from the Materials Project", "solid Na₂SnF₆ from the Materials Project"]}, "opposite_growth": {"chemical_potentials_from_elements_at_0_K_eV": {"Na": -2.18}, "in_equilibrium_with": ["elemental Sn", "solid NaCl from the Materials Project", "solid NaF from the Materials Project"], "adds_to_formation_energy_eV": 0.28}, "unpaired_electrons": {"+1": 0, "0": 1, "-1": 0}, "capture_of_a_carrier": {"charge_before": 0, "captures": "electron", "zero_phonon_line_eV": 2.57, "relaxation_energy_eV": 1.73, "mean_phonon_energy_meV": 35, "huang_rhys_factor": 50.0, "classical_barrier_to_nonradiative_capture_eV": 0.1, "emission_peak_if_radiative_eV": 0.83, "emission_width_at_300_K_eV": 0.75}}, "structure": {"cell": {"a": 5.722, "c": 42.993}, "sites": [["Na", "6b", 0, 0, 0], ["Na", "12c", 0, 0, 0.1844], ["Sn", "12c", 0, 0, 0.1081], ["Cl", "6a", 0, 0, 0.25], ["F", "36f", 0.0434, 0.418, 0.3069]], "relaxed_in": "r²SCAN", "starting_structure": "a calculated one from the Materials Cloud three-dimensional crystals database, as copied in the data set Massive Atomic Diversity"}, "ground_state": {"method": "r²SCAN", "program": "our DFT code", "energy_above_hull_meV_per_atom": 0, "magnetic_order": "none"}, "notes_on_the_results": {"notes": ["Aligned by the mean electrostatic potential, HSE06's valence-band top lies 0.42 eV below r²SCAN's, and its conduction-band bottom 0.16 eV above r²SCAN's, whose gap is 3.65 eV with the supercell's settings. These values leave out spin–orbit coupling, which narrows the ground state's gap by 0.02 eV. Unless it is said below, a deep level stays put while those edges move, so its depth changes by that edge's shift.", "The level (+1/0) isn't settled, since if the localised hole comes out too deep, it comes out too near the valence band. The crossing (+1/−1) doesn't depend on that, and lies 1.53 eV above the valence-band top. At the level (0/−1) the hole is localised on a single Sn (one with 3 F neighbours). Its energy is taken from the orbital that it empties, in the distorted cell with that orbital filled, since r²SCAN would spread it out, and moves with the valence-band top from r²SCAN to HSE06.", "At a charge of −1, its 6 nearest F (at first 2.31 to 2.45 Å away) move about 0.2 Å outwards. At a charge of +1, one Cl atom nearby moves 1.2 Å, and then has 1 Sn at 2.43 Å, while 2 other Cl atoms move 1.2 Å towards the site. At a charge of 0 the defect has the localised hole. 48% of its orbital is on one Sn, with 35% in all on three Cl nearby. The Sn's 3 bonds to F, of 2.04 to 2.09 Å, shorten by 0.03 Å. Farther out, one Cl at 3.50 Å moves most, by 0.92 Å inwards.", "At a charge of 0 the defect can capture an electron from the conduction-band bottom, which frees 2.57 eV. The atoms then move, by 8.7 amu^½ Å in mass-weighted distance, and give 1.73 eV to phonons, so the emission peaks at 0.83 eV. Of that relaxation, 0.35 eV is the correction for the cell's size, mostly for the ions' polarisation beyond it. The motion and its forces are only those within the cell. By the forces that set off that motion, the phonons' mean energy is 35 meV, and so the Huang–Rhys factor is 50. That makes the band 0.58 eV wide at half its height in the cold, and 0.75 eV at 300 K. The two states' parabolas cross 0.10 eV up, which is the classical barrier to capture without light. Any error in HSE06's gap passes into these energies. Stiff modes rule the phonons' mean energy, so the Huang–Rhys factor is a lower bound. The electron is taken from its band's edge, though by this method it first traps itself in this crystal, by 0.79 eV, which would lower the zero-phonon line by as much. In our tests in GaN, this method's emission peaks were 0.15 to 0.9 eV too low.", "At a charge of 0 at least one starting structure didn't settle, or rearranged the whole cell, and is left out.", "By this method a hole also traps itself in the perfect crystal, by 1.35 eV, so no more than the rest of its depth binds it to the defect.", "These numbers aren't settled, and are only for information. Counted from the valence-band top, the runs put the level (+1/0) at 1.39 eV.", "Cl₂ and F₂ are taken as no richer than at 1000 K and 1 bar, and all else is at 0 K. With the Fermi level less than 0.22 eV above the valence-band top, or less than 1.40 eV below the conduction-band bottom, its energy is below zero, so it would form until it had pushed the Fermi level back.", "The charge 0 is stable by only 0.14 eV, which is within this method's error, so it may not be stable at all. Only the nearest neighbours are listed, so longer bonds may be left out. HSE06 often makes so wide a gap too narrow, by a few tenths of an eV or, in the widest, by over 2 eV, so levels may lie further from one edge or both than is given, and one just inside the true gap may be missed. The edges' error also passes into the formation energies of charged states, and of those with a shallow or localised carrier."]}, "run_times": {"this_property": ["Our DFT code, r²SCAN single point (24 atoms, 32 k-points): 11 s on 4 vCPUs (AMD EPYC).", "Our DFT code, HSE06 single point with band energies (24 atoms, 16 k-points, bands at 2 k-points): 75 s on 16 vCPUs (AMD EPYC).", "Our DFT code, r²SCAN single point with band energies (24 atoms, 50 k-points, bands at 4 k-points): 13 s on 4 vCPUs (AMD EPYC).", "Our DFT code, r²SCAN DFPT Γ-point phonons, permittivity and Born charges with their ground state (24 atoms, 32 k-points, further k-points of its own for the field's response): 70 s on 16 vCPUs (AMD EPYC).", "pydefect, finite-size charge corrections, 17 runs: 2 to 4 s each on 4 vCPUs, summing to 50 s.", "Its runs, timed or not, include those on the perfect crystal, and any on an element, but not those behind its hull of competing phases."]}}